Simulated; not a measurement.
{"formula": "InF3", "space_group": "R-3c", "property": "an insulator's gap by self-consistent GW, the same whatever the starting functional", "method": {"name": "QSGW, starting from the crystal as relaxed in r²SCAN", "program": "VASP 6.6.1; our DFT code", "as_run": ["QSGW, by VASP on top of our DFT code's G₀W₀, on the structure that r²SCAN relaxed in our DFT code, without spin–orbit coupling or phonons. Starting from HSE06, the levels and orbitals are iterated in both G and the screening."], "by_quantity": ["band gap, least direct gap: QSGW"], "in_general": "Quasiparticle self-consistent GW iterates the levels and orbitals until they reproduce themselves, so it doesn't depend on the starting functional. Its screening lacks the attraction between electrons and holes and is too weak, so its gaps were 0.55 eV wider than measured ones on average over 154 crystals (Großmann and colleagues, 2025). Spin–orbit coupling and phonons, which both narrow gaps, are left out. Our DFT code calculates the first step and VASP the further cycles. Our own scripts extrapolate the first step in plane waves and k-points, add the cycles' change, corrected for their coarse mesh, and interpolate onto denser bands."}, "notes": ["QSGW, by VASP on top of our DFT code's G₀W₀, on the structure that r²SCAN relaxed in our DFT code, without spin–orbit coupling or phonons. Starting from HSE06, the levels and orbitals are iterated in both G and the screening.", "Spin–orbit coupling on In can narrow the gap by tenths of an eV or more where its p or d states form a band edge, above all a degenerate one."], "values": {"band_gap_by_QSGW_in_eV": 10.69, "least_direct_gap_by_QSGW_in_eV": 10.75}, "structure": {"cell": {"a": 5.296, "c": 14.602}, "sites": [["In", "6b", 0, 0, 0], ["F", "18e", 0.3671, 0, 0.25]], "relaxed_in": "r²SCAN", "starting_structure": "a measured one from the Crystallography Open Database"}, "notes_on_the_results": {"notes": ["Band gap by QSGW: 10.69 eV, indirect, from the zone-boundary point k = (0, 0.5, 1) to Γ. The least direct gap is 10.75 eV, at Γ. Other k-points, in another valley or along a flat band, lie so near an edge in energy that whether the gap is direct is too close to tell. Here k is in the reciprocal axes of the conventional cell.", "Between the two edge states HSE06 gives a gap of 6.46 eV, one step of GW from it gives 9.06 and QSGW gives 10.69."], "on_the_method": {"caveats": ["The numerical error is about ±0.17 eV, its largest part from the cycles' basis."], "uncertainty_of_the_calculation": {"band gap": "0.17 eV"}}}, "run_times": {"this_calculation": ["Our DFT code, G₀W₀@HSE06 quasiparticle energies with their ground state, 2 runs (8 atoms, 303 bands, 100 eV screening cutoff): 1.7 min (3×3×3 k-mesh) and 5.0 min (4×4×4 k-mesh) on 4 vCPUs (AMD EPYC).", "Our DFT code, G₀W₀@r²SCAN quasiparticle energies with their ground state, 3 runs (8 atoms, 4 k-points): from 5 s (303 bands, 100 eV screening cutoff) to 82 s (1,168 bands, 260 eV screening cutoff) on 4 vCPUs (AMD EPYC), summing to 1.9 min.", "Our DFT code, G₀W₀@r²SCAN quasiparticle energies with their ground state (8 atoms, 4 k-points, 2,190 bands, 400 eV screening cutoff): 2.3 min on 16 vCPUs (AMD EPYC).", "Our DFT code, r²SCAN single point with band energies (8 atoms, 108 k-points, bands at 12 k-points): 3 s on 4 vCPUs (AMD EPYC)."]}}